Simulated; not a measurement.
{"formula": "K2SO4", "space_group": "Pnma", "property": "relaxed structure and ground state", "method": {"name": "optB88-vdW", "program": "VASP 6.6.1", "in_general": "The crystal is relaxed with density functional theory in VASP, a plane-wave PAW code, using optB88-vdW, a nonlocal van der Waals functional, with spin. DFT starts from a learned potential's guess (PET-MAD or PET-OMat) where that lies near the starting structure, and from the starting structure too where the guess goes far. A few collinear magnetic orders are tried wherever a moment survives, and the relaxation keeps the starting symmetry unless such an order lowers it. All this is at 0 K, for perfectly ordered crystals, without zero-point energy, spin–orbit coupling or a Hubbard U. VASP gives the energies, forces and stresses, and our own optimiser moves the atoms and the cell, with the stress corrected for the finite cutoff."}, "values": {"volume_Å3_per_atom": 15.28, "density_g_per_cm3": 2.71, "formation_energy_eV_per_atom": -2.032, "band_gap_eV": 5.55, "least_direct_gap_eV": 5.55, "magnetic_order": "none"}, "structure": {"cell": {"a": 7.441, "b": 5.733, "c": 10.029}, "sites": [["K", "4c", 0.012, 0.25, 0.2016], ["K", "4c", 0.3298, 0.25, 0.9102], ["S", "4c", 0.2673, 0.25, 0.5797], ["O", "4c", 0.2005, 0.25, 0.4382], ["O", "4c", 0.4677, 0.25, 0.5833], ["O", "8d", 0.1967, 0.0366, 0.6486]], "relaxed_in": "optB88-vdW", "starting_structure": "a measured one from the Crystallography Open Database", "before_relaxation": {"space_group": "Pnma", "cell": {"a": 7.478, "b": 5.77, "c": 10.071}, "sites": [["K", "4c", 0.0109, 0.25, 0.2045], ["K", "4c", 0.326, 0.25, 0.9106], ["S", "4c", 0.267, 0.25, 0.5801], ["O", "4c", 0.2024, 0.25, 0.4415], ["O", "4c", 0.4632, 0.25, 0.5838], ["O", "8d", 0.1983, 0.0412, 0.6478]]}}, "measured": ["Measured at 296 K: a = 7.478 Å, b = 5.770 Å and c = 10.071 Å (Ojima et al., Acta Crystallographica B, 1995; COD 2101318). The relaxed volume is 1.6% smaller. In the measured cell, the relaxed fractional coordinates put every atom within 0.04 Å of its measured place."], "notes_on_the_results": {"notes": ["Relaxed K₂SO₄: space group Pnma, 28 atoms in the primitive cell, 15.28 Å³ per atom, 2.71 g/cm³", "Neighbours: K1 has 9 O at 2.71 to 3.11 Å. K2 has 10 O at 2.69 to 3.15 Å [1 more O at 3.44 Å]. S has 4 O (1 at 1.49 and 3 at 1.50 Å). O1 has 1 S at 1.50 Å and 5 K at 2.71 to 3.15 Å. O2 has 1 S at 1.49 Å and 4 K (1 at 2.69, 1 at 2.88 and 2 at 3.11 Å). O3 has 1 S at 1.50 Å and 5 K at 2.71 to 3.06 Å. The shortest K–S distance is 3.26 Å and K–K 3.74 Å.", "Formation energy: −2.032 eV per atom, from bcc K (space group Im-3m), orthorhombic S₈ (space group Fddd) and O₂ molecules.", "Magnetism: no moments survive from a start with parallel spins.", "Band gap (optB88-vdW): 5.55 eV, direct, at Γ."]}, "run_times": {"this_calculation": ["VASP, optB88-vdW single point, 2 runs (28 atoms): 89 s (48 k-points) and 1.7 min (12 k-points, spin-polarised, light settings) on 32 vCPUs.", "The learned potential PET-OMat, finite-difference Hessian to precondition DFT's relaxation (28 atoms): 9 s on 4 vCPUs (Intel Xeon).", "VASP, optB88-vdW relaxation (28 atoms, 12 k-points, 3 steps): 4.7 min on 32 vCPUs (Intel Xeon).", "VASP, optB88-vdW single point with band energies (28 atoms, 24 k-points, bands at 71 k-points): 5.5 min on 32 vCPUs (Intel Xeon).", "Together these used 7.1 vCPU-hours."]}}